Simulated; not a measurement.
{"formula": "Ti6TaMo2", "space_group": "C2/m", "property": "orbital make-up of the electronic states", "method": {"name": "r²SCAN, with Löwdin's projections of the states", "program": "our DFT code", "known_error": "In our tests on 61 crystals, our DFT code and VASP agreed within 0.05 eV on a centre and 1 point on a share nine times in ten, but another choice of orbitals often changes a share by 10 to 60% of itself, and typically moves a centre by 0.1 eV, or by 0.3 for an early metal's d and 0.7 for a metal's p."}, "notes": ["Our DFT code projects the states on free atoms' orbitals, made orthogonal by Löwdin's method, and our own script averages over energy, so counts and shares are approximate.", "A shell's centre is the mean energy of the middle 80% of its filled states, over all its element's atoms, and its marks are the means around their 10% and 90% points. Its count includes its share of the bonds, so a formally empty shell has one too.", "Energies are from the Fermi level, and states are counted down to −17 eV. A shell may have gaps between its marks, so its centre is a mean and needn't be a level. Weight in a distant band can pull a mark far out, and the centre too.", "Densities of states are of both spins, and are converged to about 5%, except beside narrow peaks and in dips. Those at the Fermi level are averaged over about 0.1 eV, so beside a steep edge they take in its tail.", "The rest of the states lies in shells that aren't named, such as most elements' outer s, or in no orbital, as between the atoms. Most metals' empty p shells aren't projected on, so their neighbours' counts and shares take in part of that weight.", "These states are calculated without spin–orbit coupling, which would split Ta 5d."], "values": {"filled_shells": {"Ti 3d": {"electrons_per_atom": 2.9, "centre_eV": -1.23, "lower_mark_eV": -2.8, "upper_mark_eV": -0.2}, "Ta 5d": {"electrons_per_atom": 4.0, "centre_eV": -1.87, "lower_mark_eV": -3.4, "upper_mark_eV": -0.4}, "Mo 4d": {"electrons_per_atom": 5.6, "centre_eV": -1.8, "lower_mark_eV": -3.3, "upper_mark_eV": -0.6}}, "states_at_the_fermi_level_per_eV_per_atom": 1.15, "mean_states_per_eV_per_atom_in_ranges_from_the_fermi_level": {"−1.5 to 0 eV": 1.48, "−0.3 to 0 eV": 1.25, "0 to 0.3 eV": 1.16, "0 to 1.5 eV": 0.91}, "shares_at_the_fermi_level_percent": {"Ti 3d": 68, "Mo 4d": 9, "Ta 5d": 7, "the rest": 16}, "states_at_the_fermi_level_per_eV_per_atom_of_its_element": {"Ti 3d": 1.17, "Ta 5d": 0.77, "Mo 4d": 0.47}}, "structure": {"cell": {"a": 10.25, "b": 3.214, "c": 9.623, "beta": 107.46}, "sites": [["Ti", "4i", 0.0126, 0, 0.3353], ["Ti", "4i", 0.3153, 0, 0.4226], ["Ti", "4i", 0.3197, 0, 0.1211], ["Ta", "2a", 0, 0, 0], ["Mo", "4i", 0.3433, 0, 0.7827]], "relaxed_in": "r²SCAN", "starting_structure": "a calculated one from the Alexandria database"}, "ground_state": {"method": "r²SCAN", "program": "our DFT code", "energy_above_hull_meV_per_atom": 22, "magnetic_order": "none"}, "notes_on_the_results": {"notes": ["Within 1.5 eV of the Fermi level the density of states, per eV and atom and averaged over about 0.1 eV, is highest (1.76) at −0.60 eV. It stays above half of that from −1.53 to +0.97 eV, which reaches beyond those 1.5 eV. Within 1.5 eV of the Fermi level it is lowest (0.56) at +1.35 eV."]}, "run_times": {"this_property": ["Our DFT code, r²SCAN single point with density of states (9 atoms, 12×12×12 k-mesh, 22×22×22 k-mesh for the density of states): 2.7 min on 16 vCPUs (AMD EPYC)."]}}